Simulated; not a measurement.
{"formula": "In2CrBr4", "space_group": "I4/mmm", "property": "relaxed structure and formation energy", "method": {"name": "r²SCAN+U+rVV10 (U = 1 eV on Cr)", "program": "dft", "known_error": "On oxides and halides with a U in our tests, it missed measured formation enthalpies by 0.03 eV per atom and volumes by 2% on average. Its competing phases and elements may have used any of our builds. Put on one zero, their energies agreed within 0.13 meV per atom in nine of ten, but about one magnetic run in fifty ended in another state."}, "notes": ["A learned potential took the relaxation's first steps, and DFT finished it. No distortion of lower symmetry was looked for, except any that an order of spins or orbitals brings, so the crystal may be unstable against one.", "The hull is built from a list of measured and predicted phases of these elements, in the same method. Most of those were relaxed by a learned potential and then loosely by DFT, which in a few left the potential's cell as it was.", "The energies of the metals with a U, and of O₂, F₂ and Cl₂, each have a shift that is fitted to measured formation enthalpies.", "The states at the Fermi level are averaged over about 0.1 eV.", "A label such as Br1 counts that element's sites, in the structure's order.", "The formation energy is relative to fcc In, Cr's fitted energy and solid Br₂.", "Our list of phases has no other structure of this formula, so none was compared.", "r²SCAN+U+rVV10 can choose the wrong magnetic order, or give one to a crystal that really has none."], "caution": "Some of these results are doubtful; see the notes after them.", "values": {"formation_energy_eV_per_atom": -0.775, "energy_above_hull_meV_per_atom": 62, "band_gap_eV": 0.0, "states_at_fermi_level_per_eV_per_atom": 0.11, "unenhanced_sommerfeld_coefficient_mJ_per_K2_per_mol_of_atoms": 0.25, "density_g_per_cm3": 4.59, "volume_Å3_per_atom": 31.1, "magnetic_order": "ferromagnetic", "kind_of_order_is_decided_in_this_method": false, "net_moment_μB_per_formula_unit": 4.0, "dimensions_of_bonding": 3, "is_polar": false, "nearest_neighbours_Å": {"Cr–Br": 2.59, "In–Br": 3.18}, "neighbours": {"In": "9 Br (1 at 3.18, 4 at 3.42 and 4 at 3.72 Å)", "Cr": "6 Br (2 at 2.59 and 4 at 2.61 Å) [CrBr₆ octahedron]", "Br1": "2 Cr at 2.61 Å (180° apart) and 4 In at 3.42 Å", "Br2": "1 Cr at 2.59 Å and 5 In (1 at 3.18 and 4 at 3.72 Å)"}, "lowest_mixture_of_other_formulas": [{"formula": "InBr", "space_group": "Cmcm", "share_of_atoms": 0.571, "formation_energy_eV_per_atom": -0.741, "structure_is_from": "the Materials Project"}, {"formula": "CrBr2", "space_group": "C2/m", "share_of_atoms": 0.429, "formation_energy_eV_per_atom": -0.964, "structure_is_from": "the Materials Project"}], "energy_above_that_mixture_meV_per_atom": 62}, "structure": {"cell": {"a": 5.228, "c": 15.93}, "sites": [["In", "4e", 0, 0, 0.3618], ["Cr", "2a", 0, 0, 0], ["Br", "4c", 0, 0.5, 0], ["Br", "4e", 0, 0, 0.1623]], "relaxed_in": "r²SCAN+U+rVV10 (U = 1 eV on Cr)", "before_relaxation": {"source": "a calculated one from the Alexandria database", "space_group": "I4/mmm", "cell": {"a": 5.288, "c": 16.19}, "sites": [["In", "4e", 0, 0, 0.3615], ["Cr", "2a", 0, 0, 0], ["Br", "4c", 0, 0.5, 0], ["Br", "4e", 0, 0, 0.16]]}}, "notes_on_the_results": {"notes": ["Through its 9 Br, In shares faces with 5 In and 4 Cr, edges with 4 In, and corners with 8 In and 1 Cr. Through its 6 Br, Cr shares faces with 8 In, and corners with 2 In and 4 Cr (Cr–Br–Cr 180°).", "The magnetic order is undecided, since the lowest states are too close to rank with confidence.", "The Cr ions lie on a symmetry axis and, by a rough count from the net moment, may have their d level partly filled, and no run started from a Jahn–Teller distortion that alternates from ion to ion. So r²SCAN+U+rVV10 could have missed a gap that needs such a distortion, or an order of the orbitals or charges.", "Occupations of the d shells' natural orbitals, out of 1 for each spin, with U = 1 eV on Cr: Cr, majority 0.99 × 3, 0.81, 0.55 and minority 0.14, 0.11, 0.04 × 3.", "The electrons with a U may settle in several states, and this is the lowest that a search found in this cell.", "Its electrons could fill whole bands, but these overlap the next by at least 1.29 eV.", "The crystal comes out as a metal with its U, which suits insulators: a U favours moments, and an order of charges or orbitals that would open a gap can be missed."]}, "run_times": {"relaxation_and_ground_state": ["The learned potential PET-OMat, first guess at the structure, which DFT may not use (7 atoms): 7 s on 4 vCPUs (AMD EPYC).", "r²SCAN+U+rVV10 single point, 8 runs (7 atoms, spin-polarised): from 9 s (36 k-points) to 32 s (200 k-points, light settings) on 4 vCPUs (Intel Xeon), summing to 2.4 min.", "r²SCAN+U+rVV10 single point, 5 runs (spin-polarised, light settings): from 8 s (14 atoms, 100 k-points) to 55 s (28 atoms, 128 k-points) on 16 vCPUs (Intel Xeon), summing to 2.0 min.", "r²SCAN+U+rVV10 search for the lowest filling of the orbitals, 2 runs (7 atoms, 16 k-points, spin-polarised, light settings): 15 to 19 s each on 4 vCPUs (Intel Xeon).", "r²SCAN+U+rVV10 relaxation, 3 runs (spin-polarised): from 16 s (7 atoms, 200 k-points, 5 steps) to 28 s (14 atoms, 196 k-points, 4 steps) on 16 vCPUs (Intel Xeon), summing to 70 s.", "r²SCAN+U+rVV10 single point with band energies, 2 runs (7 atoms, 392 k-points, spin-polarised): 9 s (bands at 6 k-points) and 27 s (bands at 111 k-points) on 16 vCPUs (Intel Xeon).", "Together these used 72 vCPU-minutes."]}}